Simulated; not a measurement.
{"formula": "Mg2AgZn", "space_group": "P4/mmm", "property": "Bader charges", "method": {"name": "r²SCAN, with Bader's analysis of the density", "program": "our DFT code", "known_error": "In our tests on over 100 crystals, our DFT code's and VASP's mean charges of an element differed by 0.01 e in the median, and by about 0.3 e at most, in perchlorates, where our DFT code's match a calculation with all the electrons."}, "notes": ["A Bader charge is not an oxidation state: in a salt it's usually smaller, and in an alloy it also counts how the atoms share the space.", "Our own script averages the atoms' charges, and gives any maximum of the density on a bond between two like atoms of a non-metal or metalloid to those atoms.", "Electrons between the atoms, as in an electride, count as an atom's unless the density has a maximum there."], "structure": {"cell": {"a": 4.645, "c": 3.279}, "sites": [["Mg", "2e", 0, 0.5, 0.5], ["Ag", "1a", 0, 0, 0], ["Zn", "1c", 0.5, 0.5, 0]], "relaxed_in": "r²SCAN", "starting_structure": "a calculated one from the Alexandria database"}, "values": {"mean_charges_e": {"Mg": 1.55, "Ag": -1.7, "Zn": -1.4}, "mean_basin_volumes_Å3": {"Mg": 6.3, "Ag": 30.6, "Zn": 27.5}}, "ground_state": {"method": "r²SCAN", "program": "our DFT code", "energy_above_hull_meV_per_atom": 32, "magnetic_order": "none"}, "notes_on_the_results": {"notes": ["The remaining notes are on the crystal's structure and ground state.", "The crystal's relaxation began in space group Cmmm with 4 atoms in the primitive cell, and ended within 0.03 Å of the higher symmetry of space group P4/mmm."]}, "run_times": {"this_property": ["Our DFT code, r²SCAN single point with Bader charges (4 atoms, 2,744 k-points): 32 s on 4 vCPUs (Intel Xeon)."]}}